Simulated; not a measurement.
{"formula": "Y2Rh5GeB2", "space_group": "P4/mbm", "property": "plasma frequency and Fermi velocity", "method": {"name": "r²SCAN", "program": "The DFT code and BoltzTraP2 26.3.1", "known_error": "In our tests on 28 metals, its plasma frequencies missed the measured ones by 13% in the median and were mostly too high, most of all in the magnets Fe and FeSn, at 1.7 and 2.6 times the measured."}, "notes": ["BoltzTraP2 interpolated the bands from 518 irreducible k-points. The sums over the Fermi surface are at 300 K, without spin–orbit coupling. The plasma frequency is Drude's, unscreened. All electrons are taken to have one mean free path λ, which isn't calculated. Correlations that make electrons heavier are left out."], "structure": {"cell": {"a": 9.349, "c": 3.236}, "sites": [["Y", "4g", 0.1757, 0.6757, 0], ["Rh", "2c", 0, 0.5, 0.5], ["Rh", "8j", 0.0698, 0.2182, 0.5], ["Ge", "2a", 0, 0, 0], ["B", "4g", 0.3784, 0.8784, 0]], "relaxed_in": "r²SCAN", "starting_structure": "a calculated one from the Alexandria database"}, "values": {"plasma_frequency_eV": 2.99, "rms_fermi_velocity_1e5_m_per_s": 5.07, "resistivity_times_mean_free_path_1e-16_ohm_m2": 29.1, "lowest_plasma_frequency_eV": 1.53, "highest_plasma_frequency_eV": 4.7, "resistivity_times_mean_free_path_along_best_axis_1e-16_ohm_m2": 12.2, "resistivity_times_mean_free_path_along_worst_axis_1e-16_ohm_m2": 94.9}, "ground_state": {"method": "r²SCAN", "program": "dft", "energy_above_hull_meV_per_atom": 17, "magnetic_order": "none"}, "notes_on_the_results": {"notes": ["The plasma frequency is 1.53 eV in the ab plane and 4.70 along c, with a root mean square of 2.99. On their own k-mesh, these sums have 0.19 states per eV and atom at the Fermi level.", "The resistivity times λ is 94.9 × 10⁻¹⁶ Ω m² in the ab plane and 12.2 along c, with a harmonic mean of 29.1."]}, "run_times": {"this_property": ["r²SCAN single point with band energies, 7 runs (20 atoms, 144 k-points): from 16 s (bands at 90 k-points) to 85 s (bands at 320 k-points) on 16 vCPUs (Intel Xeon), summing to 5.0 min.", "BoltzTraP2, band interpolation and Boltzmann transport, 4 runs (20 atoms, 11 bands): from 3 s (40 irreducible k-points) to 5 s (518 irreducible k-points) on 4 vCPUs (AMD EPYC), summing to 15 s.", "Together these used 81 vCPU-minutes."]}}